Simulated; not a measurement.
{"formula": "BiRuO4", "space_group": "Cmcm", "property": "lattice thermal conductivity", "of": {"temperature_K": 300}, "method": {"name": "harmonic phonons by finite displacements in r²SCAN", "program": "Our DFT code for the forces and phonopy 4.13 for the interpolation, with our own scripts for the force constants and sums", "known_error": "In our tests of r²SCAN, 11 of 136 crystals with a measured structure had an imaginary mode, and in 7 crystals whose lowest mode was at 20i to 73i cm⁻¹, VASP's lay within 9 cm⁻¹ of it."}, "notes": ["Its magnetic state has less symmetry than its space group, as has any distortion that comes with it, which can split modes, and where it makes two kinds of one named point, the softer is listed.", "Wavevectors q are in the reciprocal axes of the conventional cell.", "The vibrations are calculated without spin–orbit coupling, which can shift them with such heavy atoms.", "The remaining notes are on the crystal's structure and ground state.", "The magnetic orders were compared without spin–orbit coupling, which is strong on Ru, and can change which is lowest.", "r²SCAN can choose the wrong magnetic order, or give one to a crystal that really has none."], "caution": "Some of these results are doubtful; see the notes after them.", "values": {"conductivity_W_per_m_K": null}, "structure": {"cell": {"a": 3.853, "b": 14.692, "c": 5.498}, "sites": [["Bi", "4c", 0, 0.3149, 0.25], ["Ru", "4c", 0, 0.0854, 0.25], ["O", "4a", 0, 0, 0], ["O", "4c", 0, 0.5949, 0.25], ["O", "8f", 0, 0.188, 0.0145]], "relaxed_in": "r²SCAN", "starting_structure": "a calculated one from the Open Quantum Materials Database"}, "ground_state": {"method": "r²SCAN", "program": "our DFT code", "energy_above_hull_meV_per_atom": 16, "magnetic_order": "antiferromagnetic"}, "notes_on_the_results": {"notes": ["No conductivity was calculated, since the Boltzmann equation needs every phonon to be real.", "There are imaginary modes at 4 of the 8 wavevectors that were calculated. The lowest calculated mode is 80i cm⁻¹ at q = (1/2, 1/2, 0). It has 91% of its kinetic energy on O. O moves furthest. So the crystal would distort at 0 K, unless zero-point motion prevents it. Heat can make such a structure stable, which harmonic phonons can't show.", "The remaining notes are on the crystal's structure and ground state.", "The crystal lies 16 meV per atom above another structure of this formula, one from Alexandria in space group P2_1/c.", "Without a U, the gap in r²SCAN of a compound with moments on an open d shell can be several times too narrow."]}, "run_times": {"this_property": ["Our DFT code, r²SCAN single point, 97 runs (spin-polarised): from 29 s (24 atoms, 192 k-points) to 4.7 min (48 atoms, 96 k-points) on 16 vCPUs (AMD EPYC), summing to 3.5 h.", "Our DFT code, PBEsol+U single point (24 atoms, 32 k-points, spin-polarised): 17 s on 4 vCPUs (AMD EPYC).", "Our DFT code, PBEsol+U single point, 2 runs (24 atoms, spin-polarised): 9 s (120 k-points) and 18 s (128 k-points) on 16 vCPUs (AMD EPYC).", "Our DFT code, PBEsol+U relaxation (24 atoms, 54 k-points, spin-polarised, 5 steps): 13 s on 16 vCPUs (AMD EPYC).", "Our DFT code, PBEsol+U single point with band energies, 3 runs (24 atoms, 120 k-points, spin-polarised): from 18 s (bands at 37 k-points) to 47 s (bands at 146 k-points) on 16 vCPUs (AMD EPYC), summing to 85 s.", "Our DFT code, PBEsol+U DFPT permittivity and Born charges with their ground state (24 atoms, 72 k-points, 288-point k-mesh for the field's response in a reduced basis, spin-polarised): 19 min on 32 vCPUs (AMD EPYC).", "phonopy, phonon spectrum and thermal properties from given force constants (12 atoms): 5 s on 4 vCPUs (AMD EPYC).", "phonopy, phonon density of states from given force constants (12 atoms): 2 s on 4 vCPUs (AMD EPYC).", "Together these used 66 vCPU-hours."]}}